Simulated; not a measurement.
{"material": "amorphous SiO₂/largely crystalline HfO₂ with an oxide layer of 50% Al and 50% Y", "family": "dipole layers between amorphous silica and largely crystalline hafnia", "design": {"dopant": "Y", "codopant": "Al", "share": 50}, "added_cations_1e14_per_cm2": {"Al": 3.63, "Y": 3.63}, "method": "Learned potentials made this structure. NEP89 quenched the two films, and PET-MAD relaxed them, and then, with every mass set to 25 u, melted the middle of the stack at 5000 K, held it at 3200 K for 4.5 ps, cooled it to 1400 K in 9 ps and then to 100 K, and relaxed it. r²SCAN at 500 eV (PAW, Γ point, dipole correction) then relaxed it for up to 12 steps, towards 0.12 eV/Å. Atoms tagged 0 stayed where the potentials put them, and those tagged 2 moved as one body. The undoped stacks' and crystalline oxides' values were calculated beforehand in the DFT code, with the same PAW files. A threshold shift is the vacuum step of a blank, which is the same stack with a layer of HfO₂, less this stack's.", "check_against_measurements": "This method missed its check: for six elements, differences between mean shifts were 0.32 V off, where 0.25 was allowed and predicting no change gives 0.44. That supports a large change's direction, and not its size. The other quantities are unchecked. Measured with Al alone, in other stacks: +40 mV for each 10¹⁴/cm² (Suarez-Segovia et al., IEEE Electron Device Letters), and +0.12 V for 0.56 nm of its oxide (Zheng et al., IEEE Transactions on Electron Devices, 2022). Measured with Y alone, in other stacks: −0.14 V for 0.1 nm of its oxide, and −0.22 V for 0.7 nm (Zheng et al., IEEE Transactions on Electron Devices, 2022).", "limits": "There is no silicon channel, gate metal or fixed charge, and the layer was put at the interface by hand. The potentials have no explicit long-range electrostatics. PET-MAD's energies favour large dipoles more than r²SCAN's do, so it probably exaggerates differences between layers. The slab's free faces can set its gap. The melt's height is fixed by an assumed volume for each oxide, which the added thickness mostly repeats.", "note": "This is one small glass. Its step scatters from glass to glass by 0.6 to 1.2 V, depending on the layer, so only the mean of many is a prediction. A state's shares are as the DFT code divides it among the atoms, and another division would give other shares.", "zero_of_the_shifts": "The blank only adds HfO₂ to HfO₂, which should shift nothing, yet its vacuum step lies 0.26 ± 0.05 V from that of the stack with no layer, for an unknown cause. So the zero of these shifts is unsure by about that much, and those from the blank were mostly more negative than the measured ones. This layer's mean shift is negative from the blank and positive from the stack with no layer, so the calculation doesn't show which way it moves a threshold.", "threshold_shift_of_all_cells_V": {"mean": -0.181, "standard_error": 0.07, "cells": 128, "mean_from_the_stack_with_no_layer": 0.084}, "r2SCAN": {"vacuum_step_hafnia_less_silica_eV": 0.663, "slab_gap_eV": 2.812, "highest_filled_state_shares": {"O": 0.95, "Si": 0.0, "Hf": 0.05, "Al": 0.0, "Y": 0.0}, "lowest_empty_state_shares": {"O": 0.56, "Si": 0.43, "Hf": 0.0, "Al": 0.01, "Y": 0.0}, "threshold_shift_V": -2.183, "largest_force_left_eV_per_angstrom": 0.09, "dopants": {"Al": {"effective_coordination_number": 4.06, "oxygen_bond_angstrom": 1.782, "share_of_its_oxygens_on_Si": 0.47, "share_of_its_oxygens_on_Hf": 0.59}, "Y": {"effective_coordination_number": 5.4, "oxygen_bond_angstrom": 2.269, "share_of_its_oxygens_on_Si": 0.42, "share_of_its_oxygens_on_Hf": 0.74}}, "Si_O_Si_bridges": 41, "oxygens_on_one_Si": 13, "O_O_bonds": 0}, "structure_from_the_learned_potentials": {"cell_angstrom": [10.5, 10.5, 29.0], "elements": "O Si O Si O O O Si O O Si Si O O Si Si O Si O Si O O O O O O Si O O Si Si O Si O O O O O O O O O Si O Si Si Si Si O O O O O O O O Si Si O O O O Si Si O O Si O O O O Si O O Hf O Hf O O O O O O O Hf Hf O Hf O O O O O O O O O O O Hf O Hf O O O Hf Hf O Hf O Hf O O O O Hf O O O O O Hf Hf Hf O Hf O Hf O O O O O Hf Hf O Hf Hf Hf O Hf O Hf O Al Al O O Y Y O O O O O O Al O O O Y Al O Y", "tags": "10011010111001110001011000111001110010000001100101111000100010110011111012112111111111122212211122222221211122212221212122211111222121122221112211111111111111111111", "positions_angstrom": [[7.097, 8.079, 15.161], [8.084, 5.656, 6.588], [2.458, 1.23, 7.784], [2.031, 0.848, 11.562], [4.108, 6.233, 9.935], [4.621, 7.228, 5.493], [2.768, 3.065, 9.74], [8.967, 0.831, 7.172], [3.8, 7.941, 12.006], [5.935, 7.928, 10.38], [4.144, 2.496, 10.447], [7.81, 8.662, 6.79], [7.625, 8.585, 8.423], [4.439, 3.625, 11.587], [2.194, 8.208, 12.126], [6.56, 9.16, 9.553], [8.011, 5.58, 8.217], [2.859, 3.557, 5.755], [8.404, 7.239, 6.261], [6.931, 8.8, 16.609], [5.014, 1.647, 7.231], [7.157, 7.877, 17.96], [1.45, 1.928, 12.655], [6.356, 9.006, 6.158], [0.539, 3.223, 7.953], [4.599, 8.04, 7.957], [6.053, 2.367, 14.238], [8.83, 5.822, 10.884], [5.44, 5.989, 12.177], [5.016, 5.669, 5.907], [3.93, 6.607, 8.383], [7.274, 10.037, 10.672], [1.272, 7.42, 9.274], [1.301, 4.541, 15.197], [9.648, 1.973, 6.224], [4.716, 5.544, 7.485], [1.042, 0.905, 10.257], [10.43, 6.488, 8.941], [6.643, 5.344, 5.823], [5.637, 10.237, 8.746], [2.336, 6.854, 8.141], [2.965, 3.714, 7.367], [6.07, 1.26, 8.378], [4.69, 1.554, 13.899], [4.816, 7.054, 11.147], [10.417, 3.417, 6.434], [4.815, 8.59, 6.427], [8.26, 7.729, 14.045], [9.85, 0.458, 8.467], [8.148, 6.157, 13.582], [8.17, 8.802, 12.816], [2.02, 9.794, 11.93], [1.604, 7.299, 10.856], [3.967, 4.629, 5.16], [7.546, 1.38, 7.731], [0.984, 8.976, 9.032], [8.541, 9.944, 11.688], [3.644, 0.997, 6.642], [3.87, 9.921, 6.212], [9.304, 4.615, 6.203], [5.649, 3.916, 13.808], [1.226, 3.705, 5.452], [9.012, 6.01, 9.377], [5.716, 4.4, 12.248], [8.76, 9.914, 6.385], [3.258, 1.998, 5.396], [0.138, 10.207, 9.643], [10.316, 10.295, 13.734], [5.527, 2.22, 9.616], [7.563, 1.834, 14.102], [9.751, 9.39, 10.734], [2.073, 2.758, 8.319], [8.341, 7.951, 20.194], [3.253, 9.08, 22.018], [8.54, 3.937, 18.357], [1.398, 2.314, 20.231], [1.501, 7.966, 22.303], [1.533, 7.748, 20.101], [1.065, 9.517, 16.095], [1.682, 5.038, 19.75], [1.824, 2.884, 17.75], [8.749, 5.427, 19.729], [10.259, 5.002, 17.642], [3.838, 4.78, 18.553], [3.11, 3.007, 19.45], [3.184, 6.535, 19.643], [5.022, 2.622, 20.239], [10.252, 0.052, 23.406], [8.5, 4.15, 23.832], [4.999, 4.15, 23.84], [2.36, 1.64, 15.389], [8.503, 1.344, 23.781], [1.504, 9.404, 23.83], [5.076, 7.183, 20.158], [8.17, 3.971, 16.332], [3.521, 8.088, 18.384], [10.251, 9.08, 22.017], [8.5, 9.402, 23.832], [5.001, 6.593, 23.783], [3.253, 5.3, 23.408], [10.248, 1.303, 21.822], [3.253, 0.049, 23.409], [1.498, 6.594, 23.775], [8.517, 2.626, 20.179], [1.497, 1.346, 23.779], [10.105, 1.296, 19.739], [0.073, 6.291, 19.387], [10.081, 8.044, 18.282], [6.752, 0.05, 23.408], [3.254, 3.83, 22.017], [8.5, 2.714, 22.306], [8.435, 0.065, 19.529], [6.747, 3.831, 22.019], [3.253, 1.303, 21.826], [5.002, 9.401, 23.836], [1.999, 4.763, 17.047], [6.746, 6.554, 21.826], [6.978, 2.419, 18.126], [6.749, 9.082, 22.016], [4.262, 2.22, 17.899], [10.251, 6.552, 21.822], [8.5, 7.965, 22.306], [6.75, 5.299, 23.41], [1.543, 8.766, 17.916], [5.44, 9.481, 16.692], [9.93, 1.707, 13.398], [5.53, 10.262, 19.362], [0.972, 1.245, 16.807], [1.504, 4.152, 23.832], [3.252, 6.553, 21.825], [5.005, 1.344, 23.785], [6.613, 5.005, 18.397], [8.503, 6.591, 23.776], [5.342, 3.77, 17.33], [6.934, 6.578, 19.672], [10.252, 3.828, 22.017], [5.001, 7.963, 22.307], [1.503, 2.714, 22.305], [10.252, 5.3, 23.405], [10.114, 1.837, 15.433], [6.641, 1.286, 19.759], [9.743, 2.177, 17.922], [5.0, 2.713, 22.309], [6.75, 1.305, 21.825], [0.466, 8.902, 14.536], [8.602, 8.97, 18.701], [3.815, 4.278, 16.002], [8.834, 0.995, 11.933], [4.223, 0.849, 16.055], [2.906, 3.253, 14.146], [8.09, 9.901, 16.935], [9.592, 3.884, 13.278], [9.678, 7.672, 14.848], [3.021, 10.375, 17.625], [5.915, 2.347, 15.884], [7.143, 4.013, 11.705], [4.464, 9.512, 18.262], [1.534, 7.881, 13.533], [0.614, 0.041, 18.534], [3.581, 1.169, 11.173], [8.107, 1.638, 16.309], [8.491, 4.888, 12.366], [1.724, 6.657, 17.704], [9.657, 5.102, 15.248]]}, "structure_after_r2SCAN": {"cell_angstrom": [10.5, 10.5, 29.0], "elements": "O Si O Si O O O Si O O Si Si O O Si Si O Si O Si O O O O O O Si O O Si Si O Si O O O O O O O O O Si O Si Si Si Si O O O O O O O O Si Si O O O O Si Si O O Si O O O O Si O O Hf O Hf O O O O O O O Hf Hf O Hf O O O O O O O O O O O Hf O Hf O O O Hf Hf O Hf O Hf O O O O Hf O O O O O Hf Hf Hf O Hf O Hf O O O O O Hf Hf O Hf Hf Hf O Hf O Hf O Al Al O O Y Y O O O O O O Al O O O Y Al O Y", "tags": "10011010111001110001011000111001110010000001100101111000100010110011111012112111111111122212211122222221211122212221212122211111222121122221112211111111111111111111", "positions_angstrom": [[7.213, 7.902, 15.157], [8.084, 5.656, 6.588], [2.458, 1.23, 7.784], [2.083, 0.776, 11.557], [4.137, 6.191, 9.917], [4.621, 7.228, 5.493], [2.786, 3.068, 9.732], [8.967, 0.831, 7.172], [3.878, 7.803, 12.032], [5.96, 7.882, 10.336], [4.162, 2.49, 10.446], [7.81, 8.662, 6.79], [7.625, 8.585, 8.423], [4.5, 3.582, 11.602], [2.284, 8.135, 12.115], [6.567, 9.155, 9.563], [8.011, 5.58, 8.217], [2.859, 3.557, 5.755], [8.404, 7.239, 6.261], [7.08, 8.641, 16.605], [5.014, 1.647, 7.231], [7.328, 7.71, 17.945], [1.534, 1.827, 12.672], [6.356, 9.006, 6.158], [0.539, 3.223, 7.953], [4.599, 8.04, 7.957], [6.218, 2.287, 14.228], [8.935, 5.636, 10.875], [5.599, 5.895, 12.09], [5.016, 5.669, 5.907], [3.93, 6.607, 8.383], [7.269, 9.995, 10.712], [1.272, 7.419, 9.276], [1.422, 4.384, 15.252], [9.648, 1.973, 6.224], [4.716, 5.544, 7.485], [1.044, 0.854, 10.287], [10.43, 6.488, 8.941], [6.643, 5.344, 5.823], [5.637, 10.237, 8.746], [2.336, 6.854, 8.141], [2.965, 3.714, 7.367], [6.07, 1.26, 8.378], [4.865, 1.483, 13.86], [4.894, 6.968, 11.129], [10.417, 3.417, 6.434], [4.815, 8.59, 6.427], [8.352, 7.586, 14.017], [9.85, 0.458, 8.467], [8.245, 6.021, 13.546], [8.205, 8.676, 12.798], [2.155, 9.714, 11.869], [1.652, 7.268, 10.838], [3.967, 4.629, 5.16], [7.546, 1.38, 7.731], [0.984, 8.976, 9.032], [8.564, 9.861, 11.71], [3.644, 0.997, 6.642], [3.87, 9.921, 6.212], [9.304, 4.615, 6.203], [5.828, 3.848, 13.799], [1.226, 3.705, 5.452], [9.046, 5.928, 9.385], [5.834, 4.301, 12.234], [8.76, 9.914, 6.385], [3.258, 1.998, 5.396], [0.119, 10.186, 9.653], [10.398, 10.144, 13.64], [5.542, 2.235, 9.598], [7.733, 1.745, 14.099], [9.729, 9.316, 10.693], [2.073, 2.758, 8.319], [8.559, 7.725, 20.169], [3.433, 8.84, 22.016], [8.728, 3.756, 18.367], [1.575, 2.114, 20.225], [1.681, 7.726, 22.302], [1.68, 7.542, 20.118], [1.173, 9.377, 16.071], [1.815, 4.876, 19.656], [2.008, 2.692, 17.753], [8.909, 5.214, 19.758], [10.426, 4.874, 17.648], [4.011, 4.582, 18.594], [3.296, 2.785, 19.454], [3.356, 6.375, 19.644], [5.207, 2.405, 20.229], [10.432, -0.187, 23.404], [8.68, 3.911, 23.831], [5.179, 3.91, 23.838], [2.521, 1.49, 15.371], [8.683, 1.105, 23.78], [1.683, 9.165, 23.828], [5.257, 6.969, 20.151], [8.378, 3.794, 16.327], [3.672, 8.006, 18.486], [10.43, 8.841, 22.015], [8.68, 9.163, 23.83], [5.181, 6.353, 23.781], [3.432, 5.06, 23.407], [10.428, 1.063, 21.82], [3.433, -0.19, 23.407], [1.678, 6.354, 23.773], [8.697, 2.422, 20.17], [1.677, 1.106, 23.777], [10.288, 1.102, 19.741], [0.198, 6.145, 19.439], [10.264, 7.873, 18.259], [6.931, -0.189, 23.407], [3.434, 3.591, 22.016], [8.679, 2.475, 22.305], [8.618, -0.135, 19.504], [6.927, 3.592, 22.017], [3.433, 1.064, 21.825], [5.182, 9.162, 23.834], [2.127, 4.607, 17.136], [6.926, 6.314, 21.825], [7.149, 2.264, 18.12], [6.929, 8.842, 22.015], [4.445, 2.03, 17.881], [10.431, 6.313, 21.82], [8.68, 7.726, 22.304], [6.93, 5.06, 23.409], [1.711, 8.603, 17.898], [5.591, 9.325, 16.669], [10.014, 1.587, 13.413], [5.717, 10.102, 19.315], [1.15, 1.067, 16.805], [1.684, 3.912, 23.83], [3.432, 6.314, 21.823], [5.184, 1.104, 23.783], [6.802, 4.846, 18.373], [8.682, 6.352, 23.774], [5.498, 3.611, 17.356], [7.108, 6.383, 19.674], [10.432, 3.589, 22.015], [5.181, 7.724, 22.306], [1.683, 2.475, 22.303], [10.432, 5.06, 23.404], [10.266, 1.622, 15.42], [6.832, 1.105, 19.754], [9.933, 1.994, 17.917], [5.18, 2.474, 22.307], [6.93, 1.066, 21.823], [0.547, 8.801, 14.521], [8.769, 8.776, 18.684], [3.95, 4.114, 16.028], [8.899, 0.906, 11.929], [4.395, 0.718, 15.999], [3.013, 3.176, 14.217], [8.252, 9.732, 16.895], [9.72, 3.757, 13.276], [9.782, 7.551, 14.793], [3.172, 10.225, 17.531], [6.086, 2.242, 15.867], [7.242, 3.867, 11.667], [4.617, 9.399, 18.227], [1.647, 7.809, 13.526], [0.817, -0.137, 18.546], [3.611, 1.135, 11.11], [8.262, 1.478, 16.32], [8.591, 4.728, 12.374], [1.964, 6.531, 17.661], [9.808, 4.969, 15.275]]}, "run_times": ["melt and quench of 2 cells with the learned potential PET-MAD, 64 runs (164 atoms): 1,967 to 5,320 s each on 4 vCPUs (AMD EPYC, Intel Xeon).", "r²SCAN relaxation, 128 runs (164 atoms): 101 to 835 s each on 16 vCPUs (AMD EPYC, Intel Xeon).", "HSE06 single point, 4 runs (164 atoms): 487 to 615 s each on 16 vCPUs (AMD EPYC)."]}